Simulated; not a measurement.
{"formula": "Ba2MgWN4", "space_group": "Pmmn", "property": "Bader charges", "method": {"name": "r²SCAN, with Bader's analysis of the density", "program": "our DFT code", "known_error": "In our tests on over 100 crystals, our DFT code's and VASP's mean charges of an element differed by 0.01 e in the median, and by about 0.3 e at most, in perchlorates, where our DFT code's match a calculation with all the electrons."}, "notes": ["Sites are numbered by element in the order of the structure's list, and are given only where an element's atoms differ by 0.05 e or more.", "A Bader charge is not an oxidation state: in a salt it's usually smaller, and in an alloy it also counts how the atoms share the space.", "Our own script averages the atoms' charges, and gives any maximum of the density on a bond between two like atoms of a non-metal or metalloid to those atoms.", "The values leave out spin–orbit coupling.", "The remaining notes are on the crystal's structure and ground state.", "The gap in r²SCAN is typically 20 to 30% too narrow, by our tests."], "values": {"mean_charges_e": {"Ba": 1.42, "Mg": 1.69, "W": 2.33, "N": -1.72}, "charges_of_unlike_sites_e": {"N1": -1.75, "N2": -1.69}, "mean_basin_volumes_Å3": {"Ba": 25.0, "Mg": 5.8, "W": 12.6, "N": 18.7}}, "structure": {"origin_choice": 2, "cell": {"a": 6.089, "b": 7.202, "c": 6.541}, "sites": [["Ba", "4e", 0.25, -0.0004, 0.2453], ["Mg", "2a", 0.25, 0.25, 0.6912], ["W", "2b", 0.25, 0.75, 0.6872], ["N", "4e", 0.25, 0.5237, 0.8342], ["N", "4f", 0.5078, 0.25, 0.4851]], "relaxed_in": "r²SCAN", "starting_structure": "a calculated one from the Alexandria database"}, "ground_state": {"method": "r²SCAN", "program": "our DFT code", "energy_above_hull_meV_per_atom": 39, "magnetic_order": "none"}, "run_times": {"this_property": ["Our DFT code, r²SCAN single point with Bader charges (16 atoms, 150 k-points): 22 s on 4 vCPUs (AMD EPYC)."]}}